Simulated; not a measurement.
{"formula": "Ti2VO5", "space_group": "C2/c", "property": "infrared spectrum", "method": {"name": "r²SCAN+U (U = 1.4 eV on Ti and 1 eV on V), from the harmonic vibrations at Γ and the Born charges, with those charges from Berry phases, and with the electronic permittivity in PBEsol+U (U = 2.4 eV on V)", "program": "dft", "known_error": "In our tests of r²SCAN on 200 measured infrared and Raman lines of 41 crystals, half of the frequencies were within 1.6% and nine in ten within 7%, soft ones worst, but no intensity was compared with a measurement; none of those tests was on a magnet."}, "notes": ["By symmetry, the optical modes are 10Ag + 11Bg, seen in Raman spectra alone; and 12Au + 12Bu, seen in infrared spectra alone.", "Only a few kinds of bond are examined in naming a mode's motion, so it may also stretch others.", "The magnetic order has less symmetry than the atoms, and the modes are averaged over its domains, so any splitting that it causes is left out.", "The lines are at their harmonic, transverse frequencies. Stability away from Γ wasn't calculated. Intensities are areas, averaged over directions and for a mole of the formula as it's written. A relative one has the largest as 100, and is null where symmetry forbids the line. Brackets give the direction of the field that is absorbed. Only the main shares of the kinetic energy are given.", "The remaining notes are on the crystal's structure and ground state.", "In our tests on oxides, the gap in r²SCAN with a U missed measured ones by 0.5 eV on average, and was about as often too wide as too narrow.", "r²SCAN+U can choose the wrong magnetic order, or give one to a crystal that really has none."], "caution": "Some of these results are doubtful; see the notes after them.", "values": {"infrared_active_lines": 24, "strongest_line_cm-1": 444, "its_intensity_km_per_mol": 2068, "total_intensity_km_per_mol": 13190, "highest_polar_longitudinal_frequency_cm-1": 773, "lines": [{"frequency_cm-1": 154, "symmetry": "Bg", "relative_intensity": null, "raman_active": true, "kinetic_energy": "Ti 88%"}, {"frequency_cm-1": 165, "symmetry": "Bu (⊥ b)", "relative_intensity": 36, "raman_active": false, "kinetic_energy": "Ti 57%, V 29%"}, {"frequency_cm-1": 178, "symmetry": "Ag", "relative_intensity": null, "raman_active": true, "kinetic_energy": "Ti 78%, O 22%"}, {"frequency_cm-1": 179, "symmetry": "Ag", "relative_intensity": null, "raman_active": true, "kinetic_energy": "Ti 95%"}, {"frequency_cm-1": 181, "symmetry": "Au (∥ b)", "relative_intensity": 0, "raman_active": false, "kinetic_energy": "V 53%, Ti 24%, O 23%"}, {"frequency_cm-1": 198, "symmetry": "Bu (⊥ b)", "relative_intensity": 35, "raman_active": false, "kinetic_energy": "Ti 53%, V 43%"}, {"frequency_cm-1": 205, "symmetry": "Au (∥ b)", "relative_intensity": 1, "raman_active": false, "kinetic_energy": "Ti 38%, O 37%, V 25%"}, {"frequency_cm-1": 216, "symmetry": "Bg", "relative_intensity": null, "raman_active": true, "kinetic_energy": "O 83%, Ti 17%"}, {"frequency_cm-1": 241, "symmetry": "Bu (⊥ b)", "relative_intensity": 6, "raman_active": false, "kinetic_energy": "V 82%"}, {"frequency_cm-1": 256, "symmetry": "Au (∥ b)", "relative_intensity": 20, "raman_active": false, "kinetic_energy": "O 57%, V 25%, Ti 18%"}, {"frequency_cm-1": 275, "symmetry": "Bu (⊥ b)", "relative_intensity": 24, "raman_active": false, "kinetic_energy": "O 74%, Ti 18%"}, {"frequency_cm-1": 281, "symmetry": "Au (∥ b)", "relative_intensity": 2, "raman_active": false, "kinetic_energy": "V 75%, O 17%"}, {"frequency_cm-1": 281, "symmetry": "Ag", "relative_intensity": null, "raman_active": true, "kinetic_energy": "O 95%"}, {"frequency_cm-1": 285, "symmetry": "Bg", "relative_intensity": null, "raman_active": true, "kinetic_energy": "Ti 61%, O 39%"}, {"frequency_cm-1": 301, "symmetry": "Bu (⊥ b)", "relative_intensity": 35, "raman_active": false, "kinetic_energy": "O 76%, V 21%"}, {"frequency_cm-1": 304, "symmetry": "Au (∥ b)", "relative_intensity": 0, "raman_active": false, "kinetic_energy": "O 46%, V 45%"}, {"frequency_cm-1": 304, "symmetry": "Ag", "relative_intensity": null, "raman_active": true, "kinetic_energy": "O 63%, Ti 37%"}, {"frequency_cm-1": 315, "symmetry": "Bg", "relative_intensity": null, "raman_active": true, "kinetic_energy": "O 68%, Ti 32%"}, {"frequency_cm-1": 345, "symmetry": "Au (∥ b)", "relative_intensity": 11, "raman_active": false, "kinetic_energy": "O 48%, Ti 29%, V 23%"}, {"frequency_cm-1": 352, "symmetry": "Bu (⊥ b)", "relative_intensity": 3, "raman_active": false, "kinetic_energy": "Ti 42%, V 36%, O 21%"}, {"frequency_cm-1": 362, "symmetry": "Bu (⊥ b)", "relative_intensity": 8, "raman_active": false, "kinetic_energy": "O 90%"}, {"frequency_cm-1": 373, "symmetry": "Bg", "relative_intensity": null, "raman_active": true, "kinetic_energy": "O 91%"}, {"frequency_cm-1": 405, "symmetry": "Bg", "relative_intensity": null, "raman_active": true, "kinetic_energy": "O 73%, Ti 27%"}, {"frequency_cm-1": 414, "symmetry": "Au (∥ b)", "relative_intensity": 79, "raman_active": false, "kinetic_energy": "O 75%, Ti 17%", "motion": "stretches Ti–O"}, {"frequency_cm-1": 415, "symmetry": "Ag", "relative_intensity": null, "raman_active": true, "kinetic_energy": "O 91%", "motion": "stretches Ti–O"}, {"frequency_cm-1": 425, "symmetry": "Bu (⊥ b)", "relative_intensity": 49, "raman_active": false, "kinetic_energy": "O 91%", "motion": "stretches Ti–O"}, {"frequency_cm-1": 439, "symmetry": "Au (∥ b)", "relative_intensity": 1, "raman_active": false, "kinetic_energy": "Ti 57%, O 31%"}, {"frequency_cm-1": 444, "symmetry": "Bu (⊥ b)", "relative_intensity": 100, "raman_active": false, "kinetic_energy": "O 79%", "motion": "stretches Ti–O"}, {"frequency_cm-1": 446, "symmetry": "Ag", "relative_intensity": null, "raman_active": true, "kinetic_energy": "O 72%, Ti 28%", "motion": "stretches Ti–O"}, {"frequency_cm-1": 454, "symmetry": "Au (∥ b)", "relative_intensity": 81, "raman_active": false, "kinetic_energy": "O 75%", "motion": "stretches Ti–O"}, {"frequency_cm-1": 465, "symmetry": "Bg", "relative_intensity": null, "raman_active": true, "kinetic_energy": "O 88%", "motion": "stretches Ti–O"}, {"frequency_cm-1": 468, "symmetry": "Ag", "relative_intensity": null, "raman_active": true, "kinetic_energy": "O 83%, Ti 17%"}, {"frequency_cm-1": 500, "symmetry": "Bu (⊥ b)", "relative_intensity": 27, "raman_active": false, "kinetic_energy": "O 80%, Ti 17%", "motion": "stretches Ti–O"}, {"frequency_cm-1": 505, "symmetry": "Bg", "relative_intensity": null, "raman_active": true, "kinetic_energy": "O 80%, Ti 20%", "motion": "stretches Ti–O"}, {"frequency_cm-1": 521, "symmetry": "Bg", "relative_intensity": null, "raman_active": true, "kinetic_energy": "O 98%"}, {"frequency_cm-1": 528, "symmetry": "Au (∥ b)", "relative_intensity": 1, "raman_active": false, "kinetic_energy": "O 83%, Ti 17%", "motion": "stretches Ti–O"}, {"frequency_cm-1": 539, "symmetry": "Ag", "relative_intensity": null, "raman_active": true, "kinetic_energy": "O 94%", "motion": "stretches Ti–O"}, {"frequency_cm-1": 556, "symmetry": "Ag", "relative_intensity": null, "raman_active": true, "kinetic_energy": "O 97%", "motion": "stretches Ti–O"}, {"frequency_cm-1": 569, "symmetry": "Bu (⊥ b)", "relative_intensity": 0, "raman_active": false, "kinetic_energy": "O 93%"}, {"frequency_cm-1": 578, "symmetry": "Bg", "relative_intensity": null, "raman_active": true, "kinetic_energy": "O 75%, Ti 25%", "motion": "stretches Ti–O"}, {"frequency_cm-1": 606, "symmetry": "Au (∥ b)", "relative_intensity": 27, "raman_active": false, "kinetic_energy": "O 78%, Ti 21%", "motion": "stretches Ti–O"}, {"frequency_cm-1": 620, "symmetry": "Ag", "relative_intensity": null, "raman_active": true, "kinetic_energy": "O 78%, Ti 22%", "motion": "stretches Ti–O"}, {"frequency_cm-1": 659, "symmetry": "Au (∥ b)", "relative_intensity": 0, "raman_active": false, "kinetic_energy": "O 93%", "motion": "stretches Ti–O"}, {"frequency_cm-1": 668, "symmetry": "Bu (⊥ b)", "relative_intensity": 90, "raman_active": false, "kinetic_energy": "O 95%", "motion": "stretches Ti–O"}, {"frequency_cm-1": 722, "symmetry": "Bg", "relative_intensity": null, "raman_active": true, "kinetic_energy": "O 93%", "motion": "stretches Ti–O"}]}, "structure": {"cell": {"a": 10.082, "b": 5.119, "c": 7.095, "beta": 110.76}, "sites": [["Ti", "8f", 0.1321, 0.4853, 0.2159], ["V", "4a", 0, 0, 0], ["O", "4e", 0, 0.2132, 0.25], ["O", "8f", 0.0845, 0.3533, 0.9427], ["O", "8f", 0.1953, 0.1714, 0.6639]], "relaxed_in": "r²SCAN+U (U = 1.4 eV on Ti and 1 eV on V)", "starting_structure": "a calculated one from the Open Quantum Materials Database"}, "ground_state": {"method": "r²SCAN+U", "program": "dft", "energy_above_hull_meV_per_atom": 11, "magnetic_order": "antiferromagnetic"}, "notes_on_the_results": {"notes": ["HSE06 gave no electronic permittivity. The response to a field didn't converge with the k-points of our usual mesh, and no finer one was run. So PBEsol stood in for HSE06, with a U of 2.4 eV on V. In our tests PBEsol+U's value was 8 to 34% above HSE06's in seven magnets, and 81% in one with a narrow gap, so it doesn't compare well with another crystal's in HSE06.", "The second strongest line, at 668 cm⁻¹, is 90% as strong as the strongest, so a small error could make them change places.", "The Born charges, as means over directions and each element's atoms, are 6.19 for Ti, 0.57 for V and −2.59 for O. A line's dipole needn't follow from the mean Born charges, since their principal values run from −1.03 to 1.49 for V and from −5.31 to −0.96 for O."]}, "run_times": {"this_property": ["r²SCAN+U finite-difference Γ-point phonons with their ground state (32 atoms, 120 k-points, spin-polarised): 2.2 h on 16 vCPUs (AMD EPYC).", "r²SCAN+U single point with Berry-phase polarisation, 49 runs (32 atoms, 168 k-points, spin-polarised): 5.8 to 13 min each on 16 vCPUs, summing to 6.3 h.", "HSE06 single point (32 atoms, 24 k-points, spin-polarised): 10 min on 16 vCPUs (Intel Xeon).", "HSE06 DFPT permittivity and Born charges with their ground state (32 atoms, 24 k-points, spin-polarised): 44 min on 32 vCPUs (AMD EPYC).", "PBEsol+U single point, 3 runs (32 atoms, spin-polarised): from 20 s (36 k-points) to 49 s (120 k-points) on 16 vCPUs (AMD EPYC), summing to 92 s.", "PBEsol+U search for the lowest filling of the orbitals (32 atoms, 8 k-points, spin-polarised, light settings): 10 s on 4 vCPUs (AMD EPYC).", "PBEsol+U single point with band energies, 3 runs (32 atoms, 120 k-points, spin-polarised): from 52 s (bands at 30 k-points) to 6.2 min (bands at 226 k-points) on 16 vCPUs (AMD EPYC), summing to 8.0 min.", "PBEsol+U DFPT permittivity and Born charges with their ground state (32 atoms, 120 k-points, spin-polarised): 24 min on 32 vCPUs (AMD EPYC).", "Together these used 179 vCPU-hours."]}}